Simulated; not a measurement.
{"formula": "PbS", "space_group": "P6_3mc", "property": "electric field gradients and quadrupole couplings", "method": {"name": "r²SCAN+rVV10", "program": "dft", "known_error": "In our tests on 74 crystals, 83 quadrupole couplings of various elements lay typically 10% from the measured ones, and within 25% four times in five, though small ones can be far off."}, "notes": ["The gradients are for atoms at rest. Vzz is the tensor's principal value of largest size. A coupling is the size of eQVzz/h, for the isotope's tabulated quadrupole moment Q (Stone, IAEA, INDC(NDS)-0833, 2021).", "Spin–orbit coupling is left out, which can move the gradients at and beside Pb. In our tests it moved some heavy elements' by next to nothing, and Bi's in Bi₂Se₃ by over half.", "We haven't compared a gradient at Pb with measurement, so the known error doesn't cover it.", "The remaining notes are on the crystal's structure and ground state.", "The ground state's two gaps alone don't show whether spin–orbit coupling has inverted the bands.", "Without spin–orbit coupling, the gap in r²SCAN+rVV10 of a compound of Pb, Bi or Po can be far wider than the real one, as it is in PbTe and Bi₂Te₃.", "With spin–orbit coupling a gap in r²SCAN+rVV10 is usually too narrow, unless the bands are inverted, so it needn't be nearer the real one than the gap without."], "values": {"sites": {"Pb": {"Vzz_1e21_V_per_m2": -4.14, "asymmetry": 0.0}, "S": {"Vzz_1e21_V_per_m2": 1.68, "asymmetry": 0.0, "Vzz_axis": "along c", "isotope": "33S", "quadrupole_coupling_size_MHz": 2.82, "highest_NQR_line_MHz": 1.41}}}, "structure": {"cell": {"a": 4.085, "c": 7.473}, "sites": [["Pb", "2a", 0, 0, 0], ["S", "2b", "1/3", "2/3", 0.2136]], "relaxed_in": "r²SCAN+rVV10", "starting_structure": "a calculated one from the Open Quantum Materials Database"}, "ground_state": {"method": "r²SCAN+rVV10", "program": "dft", "energy_above_hull_meV_per_atom": 65, "magnetic_order": "none"}, "notes_on_the_results": {"notes": ["By Löwdin's projections, S's p orbital along the axis of Vzz holds 1.54 electrons, and the two across it 1.57 each on average. These counts move charge from anions to cations, so they compare only between sites with like neighbours, and to about 0.03 electron. In our tests an imbalance of under 0.2 electron followed the gradient poorly.", "The remaining notes are on the crystal's structure and ground state.", "The crystal lies 65 meV per atom above another structure of this formula, a measured one (COD 9013402) in space group Fm-3m."]}, "run_times": {"this_property": ["r²SCAN+rVV10 single point with electric field gradients (4 atoms, 405 k-points): 6 s on 4 vCPUs (AMD EPYC).", "r²SCAN+rVV10 single point (4 atoms, 405 k-points): 7 s on 4 vCPUs (AMD EPYC).", "Together these used 52 vCPU-seconds."]}}